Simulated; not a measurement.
{"formula": "Yb2HgO4", "space_group": "C2/m", "property": "magnetic ground state among collinear orders", "method": {"name": "r²SCAN", "program": "dft", "known_error": "On compounds of Ce, Yb and the actinides in our tests, it told rightly whether a magnet has a net moment or is an antiferromagnet in 29 of 41, and gave moments to 30 of 43 that have no magnetic order. Its competing phases and elements may have used any of our builds. Put on one zero, their energies agreed within 0.13 meV per atom in nine of ten, but about one magnetic run in fifty ended in another state."}, "notes": ["The moments are spins alone, and a site's is that within a sphere whose radius is about 0.4 of its atom's shortest bond.", "A label such as Yb1 counts that element's sites, in the structure's order.", "The values with spin–orbit coupling rest on a further run, with no atom moved and the spins started along c. All the others leave it out.", "r²SCAN binds trivalent Yb too weakly, by about 0.6 eV for each Yb atom beyond its usual error, and divalent YbCl₂ by 0.4, in our tests against measurement. It also puts Yb's filled 4f levels too high, which narrows the gap of a compound of divalent Yb or closes it.", "Beside the open 4f shell of trivalent Ce, Eu or Yb, the gap in r²SCAN usually opens at the 4f levels, and was 4 to 8 times too narrow in our tests on five oxides.", "With spin–orbit coupling a gap in r²SCAN is usually too narrow, so it needn't be nearer the real one than the gap without."], "caution": "Some of these results are doubtful; see the notes after them.", "values": {"magnetic_order": "antiferromagnetic", "kind_of_order_is_decided_in_this_method": false, "net_moment_μB_per_formula_unit": 0.0, "site_moments_μB": {"Yb1": [0.92, -0.92], "Yb2": [0.92, -0.92], "O1": [0.03, -0.03], "O2": [0.03, -0.03]}, "with_spin_orbit": {"sizes_of_spin_moments_μB": {"Yb": 0.85}}, "without_it_on_the_same_k_points": {"sizes_of_spin_moments_μB": {"Yb": 0.92}}, "list_of_orders": [{"order": "spins opposed in none of the Yb1–Yb1 pairs at 3.64 Å, all of the Yb2–Yb2 pairs at 3.78 Å and none of the Yb1–Yb2 pairs at 4.88 Å", "energy_meV_per_magnetic_atom": -0.3}, {"order": "the ground state's order (spins opposed in all of the Yb1–Yb1 pairs at 3.64 Å, all of the Yb2–Yb2 pairs at 3.78 Å and all of the Yb1–Yb2 pairs at 4.88 Å)", "energy_meV_per_magnetic_atom": -0.3}, {"order": "spins opposed in 2/3 of the Yb1–Yb1 pairs at 3.64 Å, all of the Yb2–Yb2 pairs at 3.78 Å and all of the Yb1–Yb2 pairs at 4.88 Å", "energy_meV_per_magnetic_atom": -0.3}, {"order": "parallel spins", "energy_meV_per_magnetic_atom": 0}]}, "structure": {"cell": {"a": 13.411, "b": 3.544, "c": 9.958, "beta": 122.98}, "sites": [["Yb", "4i", 0.1183, 0, 0.4612], ["Yb", "4i", 0.3381, 0, 0.1996], ["Hg", "4i", 0.3874, 0, 0.8385], ["O", "4i", 0.0829, 0, 0.6523], ["O", "4i", 0.2668, 0, 0.3864], ["O", "4i", 0.2977, 0, 0.946], ["O", "4i", 0.4656, 0, 0.7163]], "relaxed_in": "r²SCAN", "starting_structure": "a guess, made by putting other elements into another crystal's structure, and relaxing or resizing it with learned potentials"}, "ground_state": {"method": "r²SCAN", "program": "dft", "energy_above_hull_meV_per_atom": 10}, "notes_on_the_results": {"notes": ["By their coarse meshes of k-points, the list's energies can be several meV off.", "The lowest orders that were compared lie within 1 meV per magnetic atom of each other, so in this method the crystal would order only below about 10 K, if at all, unless other pairs of spins couple more strongly.", "The magnetic order is undecided, since the lowest states are too close to rank with confidence. One of them has a net moment of 2.0 μB per formula unit, and the values are for another. Spins are parallel out to 3.57 Å, and opposed in all of the Yb1–Yb1 pairs at 3.64 Å and in all of the Yb1–Yb2 pairs at 3.66 Å. The spins form alternating (100) layers, 2.5 to 3.2 Å apart. The pairs that O bridges at over 140° are Yb–O–Yb at 4.88 Å (156°), all opposed.", "This is the lowest state found from 27 collinear starts. The list's distances and energies, per Yb, are from rougher runs with fewer k-points, on the structure relaxed from parallel spins. With the full k-points, and relaxed only where that promised a gain, this state lies 0.3 meV per Yb below parallel spins. Relaxing this order promised next to no gain, so its structure is the one to which the parallel start relaxed. The order that is lowest in the list has no final run to set against this one, so the pattern of the opposed spins is in doubt. The gap depends on the order: in r²SCAN and on the same k-points, another state, with a net moment of 2.0 μB per formula unit, has a gap that is 0.15 eV narrower. The list leaves out further states, from −0.3 up."]}}